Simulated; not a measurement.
{"formula": "CaPbSe2", "space_group": "P4/mmm", "property": "effective masses", "method": {"name": "r²SCAN+rVV10 without spin–orbit coupling or phonons, as the bare bands' conductivity masses, averaged over each edge's carriers at 300 K", "program": "The DFT code and BoltzTraP2 26.3.1", "known_error": "In our tests on two lead chalcogenides, of whose gaps spin–orbit coupling takes much, masses without it were about four times the measured ones or more."}, "notes": ["A carrier's mass is the harmonic mean over directions.", "The distance to the next band is the least at one k-point, among the states within 0.1 eV of the edge.", "The remaining notes are on the crystal's structure and ground state.", "The ground state's two gaps alone don't show whether spin–orbit coupling has inverted the bands.", "Without spin–orbit coupling, the gap in r²SCAN+rVV10 of a compound of Pb, Bi or Po can be far wider than the real one, as it is in PbTe and Bi₂Te₃.", "With spin–orbit coupling a gap in r²SCAN+rVV10 is usually too narrow, unless the bands are inverted, so it needn't be nearer the real one than the gap without."], "caution": "Some of these results are doubtful; see the notes after them.", "structure": {"cell": {"a": 4.275, "c": 6.04}, "sites": [["Ca", "1a", 0, 0, 0], ["Pb", "1d", 0.5, 0.5, 0.5], ["Se", "1b", 0, 0, 0.5], ["Se", "1c", 0.5, 0.5, 0]], "relaxed_in": "r²SCAN+rVV10", "starting_structure": "a calculated one from the Materials Project"}, "values": {"electron_mass_mₑ": 0.16, "electron_masses_by_direction_mₑ": {"in the ab plane": 0.12, "along c": 0.66}, "electron_density_of_states_mass_mₑ": 0.32, "effective_density_of_conduction_states_at_300_K_per_cm3": 4.5e+18, "conduction_bottom_at": "R", "distance_to_the_next_conduction_band_eV": 0.31, "hole_mass_mₑ": 0.15, "hole_masses_by_direction_mₑ": {"in the ab plane": 0.14, "along c": 0.17}, "hole_density_of_states_mass_mₑ": 0.22, "effective_density_of_valence_states_at_300_K_per_cm3": 2.6e+18, "valence_top_at": "R", "distance_to_the_next_valence_band_eV": 1.47}, "ground_state": {"method": "r²SCAN+rVV10", "program": "dft", "energy_above_hull_meV_per_atom": 16, "magnetic_order": "none"}, "notes_on_the_results": {"notes": ["Spin–orbit coupling, which is left out, takes much of HSE06's gap, so the real masses may be far from these, and even several times lighter.", "Spin–orbit coupling may invert these bands, which would make these masses false."]}, "run_times": {"this_property": ["r²SCAN+rVV10 single point with band energies, 6 runs (4 atoms, 96 k-points): from 6 s (bands at 199 k-points) to 10 s (bands at 320 k-points) on 4 vCPUs (Intel Xeon), summing to 46 s.", "BoltzTraP2, band interpolation and Boltzmann transport (4 atoms, 3 bands, 624 irreducible k-points): 25 s on 4 vCPUs (Intel Xeon).", "Together these used 4.7 vCPU-minutes."]}}